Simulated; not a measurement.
{"formula": "La4Ge2As", "space_group": "I-42d", "property": "electric field gradients and quadrupole couplings", "method": {"name": "r²SCAN", "program": "dft", "known_error": "In our tests on 74 crystals, none a known magnet or with a U, 83 quadrupole couplings lay typically 10% from the measured ones, but small ones can be far off, and in four salts with nearly degenerate d orbitals Fe's Mössbauer splittings were mostly 1.6 to 3 times too large."}, "notes": ["The gradients are for atoms at rest. Vzz is the tensor's principal value of largest size. A coupling is the size of eQVzz/h, for the isotope's tabulated quadrupole moment Q (Stone, IAEA, INDC(NDS)-0833, 2021).", "The gradients are those of the magnetic state, whose order, uneven filling of the orbitals or slight distortion can give a site a gradient or an asymmetry that the structure's symmetry forbids. Where it makes a site's atoms differ, the largest is given. An NQR line leaves out the hyperfine field of that order, which would split it."], "caution": "Some of these results are doubtful; see the notes after them.", "structure": {"cell": {"a": 9.344, "c": 9.33}, "sites": [["La", "16e", 0.0676, 0.1846, 0.3095], ["Ge", "8d", 0.3742, 0.25, 0.125], ["As", "4a", 0, 0, 0]], "relaxed_in": "r²SCAN", "starting_structure": "a guess, made by putting other elements into another crystal's structure, and relaxing or resizing it with learned potentials"}, "values": {"sites": {"La": {"Vzz_1e21_V_per_m2": -6.12, "asymmetry": 0.43, "isotope": "139La", "quadrupole_coupling_size_MHz": 30.5, "highest_NQR_line_MHz": 6.41}, "Ge": {"Vzz_1e21_V_per_m2": 3.76, "asymmetry": 0.26, "isotope": "73Ge", "quadrupole_coupling_size_MHz": 17.8, "highest_NQR_line_MHz": 2.95}, "As": {"Vzz_1e21_V_per_m2": 6.39, "asymmetry": 0.0, "Vzz_axis": "along c", "isotope": "75As", "quadrupole_coupling_size_MHz": 48.0, "highest_NQR_line_MHz": 24.0}}}, "ground_state": {"method": "r²SCAN", "program": "dft", "energy_above_hull_meV_per_atom": 14, "magnetic_order": "ferromagnetic", "kind_of_order_is_decided_in_this_method": false}, "notes_on_the_results": {"notes": ["By Löwdin's projections, As's p orbital along the axis of Vzz holds 1.28 electrons, and the two across it 1.31 each on average. These counts move charge from anions to cations, so they compare only between sites with like neighbours, and to about 0.03 electron. In our tests an imbalance of under 0.2 electron followed the gradient poorly.", "At La and Ge, a coarser mesh of k-points may change the gradient by up to a quarter, or by 0.04 × 10²¹ V/m² where it is small.", "The remaining notes are on the crystal's structure and ground state.", "The magnetic order is undecided, since the lowest states are too close to rank with confidence. DFT often gives a metal weak moments that the real one lacks, so this one's may not be real."]}, "run_times": {"this_property": ["r²SCAN single point with electric field gradients, 2 runs (14 atoms, spin-polarised): 56 s (6×6×6 k-mesh) and 1.8 min (8×8×8 k-mesh) on 16 vCPUs (AMD EPYC).", "r²SCAN single point (14 atoms, 6×6×6 k-mesh, spin-polarised): 76 s on 16 vCPUs (AMD EPYC).", "Together these used 64 vCPU-minutes."]}}